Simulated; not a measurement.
{"formula": "Bi2O3", "space_group": "P2_1/c", "property": "sound speeds, the Debye temperature, and rough estimates of the thermal conductivity", "method": {"name": "Christoffel's equation for sound, starting from the crystal as relaxed in PBE+D3", "program": "dft", "run_in": "PBE+D3", "by_quantity": ["Debye temperature, longitudinal speed of sound, transverse speed of sound: PBE+D3, from the elastic constants"], "in_general": "The elastic constants, from strained cells in the ground state's own method, give the speeds and the Debye temperature. Cahill's model gives the conductivity of a glass, and Slack's formula a rough one for the crystal, with no scattering calculated and the anharmonicity guessed from Poisson's ratio. In our test on 51 measured crystals, with r²SCAN's elastic constants, Slack's was typically off by a factor of 2.6, either way. The ground state's own program gives the stresses. Our own scripts fit the elastic constants to them, and apply the published formulas."}, "values": {"longitudinal_sound_speed_of_a_polycrystal_in_km/s": 3.39, "shear_sound_speed_of_a_polycrystal_in_km/s": 1.86, "Debye_mean_of_the_sound_speeds_in_km/s": 2.04, "highest_sound_speed_in_any_direction_in_km/s": 4.03, "lowest_sound_speed_in_any_direction_in_km/s": 1.41, "acoustic_impedance_of_a_polycrystal_in_MRayl": 31.8, "Debye_temperature_from_the_elastic_constants_in_K": 239, "least_lattice_thermal_conductivity_at_300_K_by_Cahill's_model_in_W/(m_K)": 0.58, "lattice_thermal_conductivity_at_300_K_by_Slack's_formula_in_W/(m_K)": 1.6}, "structure": {"cell": {"a": 5.888, "b": 8.119, "c": 7.466, "beta": 112.36}, "sites": [["Bi", "4e", 0.0223, 0.1876, 0.3667], ["Bi", "4e", 0.4603, 0.5439, 0.7241], ["O", "4e", 0.2299, 0.5327, 0.986], ["O", "4e", 0.2641, 0.5515, 0.3761], ["O", "4e", 0.2773, 0.204, 0.2069]], "relaxed_in": "PBE+D3", "starting_structure": "a measured one from the Crystallography Open Database"}, "notes_on_the_results": {"notes": ["Sound, from the elastic constants by the DFT code's PBE+D3: in a polycrystal 3.39 km/s lengthwise and 1.86 in shear, from a bulk modulus of 64.5 GPa, a shear modulus of 32.3 GPa and a density of 9.38 g/cm³. Its acoustic impedance is 31.8 MRayl.", "The three waves' speeds in km/s are 3.43, 2.18 and 1.88 along a; 2.93, 2.26 and 1.66 along b; 3.64, 1.89 and 1.66 along c. Over all directions they range from 1.41 to 4.03.", "Debye temperature: 239 K, from a mean speed of 2.04 km/s, which is over the single crystal's directions and weights the slowest waves most.", "Cahill's model gives 0.58 W/(m K) at 300 K for the conductivity that its lattice would have as a glass, which is roughly the least that it could have.", "Slack's formula gives 1.6 W/(m K) at 300 K, for 20 atoms in the primitive cell and a Grüneisen parameter of 1.69, which is only guessed from Poisson's ratio, 0.29. No scattering of phonons was calculated."]}, "run_times": {"this_calculation": ["PBE+D3 relaxation in a fixed cell for the elastic constants, 9 runs (20 atoms, 60 k-points): from 6 s (1 step) to 33 s (6 steps) on 16 vCPUs, summing to 3.1 min."]}}